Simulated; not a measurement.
{"formula": "GdY15O24", "space_group": "C2", "property": "lattice thermal conductivity", "of": {"temperature_K": 300}, "method": {"name": "the phonons' Boltzmann equation with three-phonon, four-phonon and isotope scattering but none by spins, and wave-like tunnelling between branches, on forces from r²SCAN", "program": "The DFT code, phono3py 4.13 and FourPhonon 1.3, with our own scripts for the force constants", "known_error": "In our test of r²SCAN near 300 K on 44 crystals that are bonded in three dimensions, it lay typically 13% above single crystals' measured values and 50% above polycrystals', and one in ten was off by a factor of 2. None of those was a metal or a magnet, or held hydrogen."}, "notes": ["Gd and Y are ordered here on sites with like surroundings, over which a real sample may mix them at random. The conductivity is the ordered model's. Scattering by disorder is left out, so the disordered alloy's may be several times lower, above all where it mixes unlike masses.", "The conductivity is a mean over directions, for the perfect lattice as it is at 0 K, whether or not that survives to this temperature.", "The force constants were fitted to the forces in 142 randomly displaced supercells, with Born charges found by perturbation theory with PBEsol, on the crystal as relaxed in that.", "The forces are those of the ferromagnetic state that was calculated, at 0 K. Heat that the spins carry is left out, and so is their scattering of phonons. That scattering would lower the lattice's part, above all where the spins are disordered. In our test at 300 K, MnF₂, MnO and MnTe, and NiO and Fe₂O₃ with a U, came out at 0.7 to 1.4 times their measured conductivities, but Cr₂O₃ at 3.4 times.", "The strongest bonds set the cubic forces' share, which says little of a loosely held atom.", "The carriers' medians are weighted by the heat that each mode carries, and that of the free path needn't be the product of the other two. These medians follow whichever modes still carry the heat, so more scattering can raise them.", "Branches are counted from the lowest at each wavevector.", "The phonons' mesh has 150 wavevectors, and a listed mode's share of the heat is that of all its equivalent wavevectors together. The modes nearest Γ also stand for the longer waves that the mesh misses, so their shares, and those of the lowest frequencies, depend on the mesh.", "Tunnelling between branches is in the conductivity, and is left out of the shares of the heat and of the medians.", "An element's sites are numbered in the order in which the structure lists them.", "The heat capacity and the diffusivity too are the vibrations' alone.", "Wavevectors q are in the reciprocal axes of the conventional cell.", "The remaining notes are on the crystal's structure and ground state.", "The gap in r²SCAN is typically 20 to 30% too narrow, by our tests.", "r²SCAN can choose the wrong magnetic order, or give one to a crystal that really has none."], "caution": "The crystal's structure or ground state is in some doubt; see the notes after the results.", "structure": {"cell": {"a": 15.011, "b": 10.625, "c": 10.62, "beta": 134.96}, "sites": [["Gd", "2a", 0, -0.0004, 0], ["Y", "2a", 0, 0.5005, 0], ["Y", "2b", 0, 0.4352, 0.5], ["Y", "2b", 0, 0.9353, 0.5], ["Y", "4c", 0.0329, 0.2183, 0.7827], ["Y", "4c", 0.0325, 0.7172, 0.283], ["Y", "4c", 0.2494, 0.2171, 0.7489], ["Y", "4c", 0.2494, 0.4675, 0.5315], ["Y", "4c", 0.2498, 0.4679, 0.0327], ["Y", "4c", 0.2496, 0.7183, 0.7494], ["O", "4c", 0.1091, 0.0878, 0.7074], ["O", "4c", 0.1093, 0.3479, 0.0111], ["O", "4c", 0.1092, 0.5879, 0.5111], ["O", "4c", 0.1108, 0.8459, 0.2106], ["O", "4c", 0.1194, 0.3164, 0.4789], ["O", "4c", 0.1202, 0.6197, 0.9797], ["O", "4c", 0.12, 0.8165, 0.7607], ["O", "4c", 0.1213, 0.1201, 0.264], ["O", "4c", 0.1521, 0.3586, 0.7819], ["O", "4c", 0.1514, 0.5764, 0.2813], ["O", "4c", 0.1515, 0.8585, 0.5218], ["O", "4c", 0.1532, 0.0789, 0.0223]], "relaxed_in": "r²SCAN", "starting_structure": "a guess, made by putting other elements into another crystal's structure, and relaxing or resizing it with learned potentials"}, "values": {"conductivity_W_per_m_K": 11, "conductivity_by_axis_W_per_m_K": {"a": 11, "b": 11, "c": 11}, "principal_conductivities_W_per_m_K": [11, 11, 12], "isotopically_pure_conductivity_W_per_m_K": 11, "conductivity_in_100_nm_grains_W_per_m_K": 5.4, "conductivity_by_axis_within_one_100_nm_grain_W_per_m_K": {"a": 5.1, "b": 5.3, "c": 5.3}, "frequency_below_which_heat_is_carried_in_100_nm_grains_cm-1": {"50%": 75, "90%": 185}, "percent_of_heat_by_the_lowest_three_branches_in_100_nm_grains": 61, "lattice_thermal_diffusivity_mm2_per_s": 5.0, "isochoric_heat_capacity_MJ_per_m3_K": 2.24, "heat_carriers": {"median_free_path_nm": 130, "median_speed_km_per_s": 3.4, "median_lifetime_ps": 29, "percent_of_heat_capacity_that_carries_half_the_heat": 0.46}, "frequency_below_which_heat_is_carried_cm-1": {"50%": 59, "90%": 126}, "percent_of_heat_by_frequency_cm-1": {"0 to 40": 23, "40 to 60": 28, "60 to 80": 20, "80 to 100": 13, "100 to 120": 5, "120 to 140": 3, "140 to 160": 2, "160 to 180": 1, "over 180": 5}, "percent_of_heat_by_branch": {"1": 29, "2": 24, "3": 28, "4": 2, "5": 1, "6": 1, "7 to 120": 14}, "modes_that_carry_the_most_heat": [{"branch": 3, "at": "q = (0, 1/5, 0)", "equivalent_wavevectors": 2, "frequency_cm-1": 41, "speed_km_per_s": 6.5, "lifetime_ps": 88, "percent_of_heat": 4.5}, {"branch": 3, "at": "q = (1/3, 0, −1/5)", "equivalent_wavevectors": 2, "frequency_cm-1": 50, "speed_km_per_s": 6.5, "lifetime_ps": 50, "percent_of_heat": 3.4}, {"branch": 3, "at": "q = (1/3, 1/5, −1/5)", "equivalent_wavevectors": 4, "frequency_cm-1": 66, "speed_km_per_s": 6.5, "lifetime_ps": 27, "percent_of_heat": 3.0}, {"branch": 3, "at": "q = (0, 1/5, 1/5)", "equivalent_wavevectors": 4, "frequency_cm-1": 74, "speed_km_per_s": 6.5, "lifetime_ps": 23, "percent_of_heat": 2.9}, {"branch": 3, "at": "q = (0, 0, 1/5)", "equivalent_wavevectors": 2, "frequency_cm-1": 59, "speed_km_per_s": 6.5, "lifetime_ps": 34, "percent_of_heat": 2.7}, {"branch": 3, "at": "q = (1/3, 0, 0)", "equivalent_wavevectors": 2, "frequency_cm-1": 68, "speed_km_per_s": 6.3, "lifetime_ps": 40, "percent_of_heat": 2.7}, {"branch": 1, "at": "q = (1/3, 0, −1/5)", "equivalent_wavevectors": 2, "frequency_cm-1": 25, "speed_km_per_s": 3.4, "lifetime_ps": 150, "percent_of_heat": 2.7}, {"branch": 1, "at": "q = (1/3, 1/5, −1/5)", "equivalent_wavevectors": 4, "frequency_cm-1": 32, "speed_km_per_s": 3.2, "lifetime_ps": 91, "percent_of_heat": 2.5}], "heat_capacity_weighted_anharmonic_linewidth_percent_of_frequency": 1.3, "cubic_forces_at_classical_thermal_displacements_percent_of_harmonic": 14, "four_phonon_percent_of_heat_carrying_phonons_scattering": 2, "tunnelling_percent_of_conductivity": 6}, "ground_state": {"method": "r²SCAN", "program": "dft", "energy_above_hull_meV_per_atom": 0, "magnetic_order": "ferromagnetic", "kind_of_order_is_decided_in_this_method": false}, "notes_on_the_results": {"notes": ["The direction of the lowest principal value lies 10° from a.", "The conductivity would be 2% higher without four-phonon scattering, and unchanged in the relaxation-time approximation.", "Our own correction for the longest sound waves, which phono3py's mesh samples poorly, gives 18% of the conductivity.", "The grains' walls are taken to scatter every phonon. The conductivity in grains includes 0.69 W/(m K) of tunnelling, which was calculated again with the walls' scattering added to the modes' widths. The values by axis within one grain include tunnelling.", "Tunnelling isn't calculated again for the mean values without four-phonon scattering and with one isotope of each element, but is held at 0.68 W/(m K).", "By the fitted force constants, the lowest optical mode at Γ is 108 cm⁻¹, with 74% of its kinetic energy on Y (30% on Y9 and 26% on Y6) and 19% on Gd; and the lowest mode of the waves that double the cell, at q = (1/2, 1/2, 0), is 66 cm⁻¹, with 63% of its kinetic energy on Y (12% on Y4 and 10% on Y9), 22% on Gd and 16% on O. A mode can be low because its atoms are heavy, so these shares needn't show which atom is held most loosely.", "A separate calculation of its harmonic spectrum, by frozen waves, found no imaginary mode at its own wavevectors.", "The remaining notes are on the crystal's structure and ground state.", "The magnetic order is undecided, since the lowest states are too close to rank with confidence. The spins lie 9.2 Å or more apart and hardly couple, so they would be paramagnetic at all but the lowest temperatures."]}, "run_times": {"this_property": ["Drawing of randomly displaced supercells: 16 s on 4 vCPUs (AMD EPYC).", "r²SCAN single point, 146 runs (spin-polarised): from 23 s (120 atoms, 2 k-points) to 2.6 min (200 atoms, 4 k-points) on 16 vCPUs, summing to 2.9 h.", "PBEsol single point, 2 runs (40 atoms, spin-polarised): 35 s (24 k-points) and 59 s (4×4×4 k-mesh) on 16 vCPUs (AMD EPYC).", "PBEsol relaxation (40 atoms, 24 k-points, spin-polarised, 6 steps): 45 s on 16 vCPUs (AMD EPYC).", "PBEsol single point with band energies, 2 runs (40 atoms, 4×4×4 k-mesh, spin-polarised): 73 s (bands at 15 k-points) and 2.4 min (bands at 70 k-points) on 16 vCPUs (AMD EPYC).", "PBEsol DFPT permittivity and Born charges with their ground state (40 atoms, 24 k-points, further k-points of its own for the field's response, spin-polarised): 2.9 min on 16 vCPUs (AMD EPYC).", "phono3py and FourPhonon, phonon Boltzmann transport with three-phonon scattering and randomly sampled four-phonon processes, after a fit of force constants to given forces (40 atoms, 150 three-phonon q-points): 80 min on 16 vCPUs (AMD EPYC).", "Together these used 69 vCPU-hours."]}}